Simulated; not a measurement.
{"formula": "Hf2CrB6", "space_group": "P6/mmm", "property": "orbital make-up of the electronic states", "method": {"name": "r²SCAN, with Löwdin's projections of the states", "program": "our DFT code", "known_error": "In our tests on 61 crystals, our DFT code and VASP agreed within 0.05 eV on a centre and 1 point on a share nine times in ten, but another choice of orbitals often changes a share by 10 to 60% of itself, and typically moves a centre by 0.1 eV, or by 0.3 for an early metal's d and 0.7 for a metal's p."}, "notes": ["Our DFT code projects the states on free atoms' orbitals, made orthogonal by Löwdin's method, and our own script averages over energy, so counts and shares are approximate.", "A shell's centre is the mean energy of the middle 80% of its filled states, over all its element's atoms, and its marks are the means around their 10% and 90% points. Its count includes its share of the bonds, so a formally empty shell has one too.", "Energies are from the Fermi level, and states are counted down to −17 eV. A shell may have gaps between its marks, so its centre is a mean and needn't be a level. Weight in a distant band can pull a mark far out, and the centre too.", "Densities of states are of both spins, and are converged to about 5%, except beside narrow peaks and in dips. Those at the Fermi level are averaged over about 0.1 eV, so beside a steep edge they take in its tail.", "The rest of the states lies in shells that aren't named, such as most elements' outer s, or in no orbital, as between the atoms. Most metals' empty p shells aren't projected on, so their neighbours' counts and shares take in part of that weight.", "These states are calculated without spin–orbit coupling, which would split Hf 5d.", "The remaining notes are on the crystal's structure and ground state.", "r²SCAN puts the magnetic metals Cr, Fe and Co too low in energy beside many of their compounds, so one that has been made can seem unstable, most of all where that element is among its competing phases.", "r²SCAN can give a metal moments that are too large, or that the real one lacks, and can choose the wrong order."], "values": {"filled_shells": {"Hf 5d": {"electrons_per_atom": 3.0, "centre_eV": -4.23, "lower_mark_eV": -10.1, "upper_mark_eV": -0.9}, "Cr 3d": {"electrons_per_atom": 4.9, "centre_eV": -2.51, "lower_mark_eV": -5.9, "upper_mark_eV": -0.5}, "B 2p": {"electrons_per_atom": 2.5, "centre_eV": -5.22, "lower_mark_eV": -10.0, "upper_mark_eV": -2.4}}, "states_at_the_fermi_level_per_eV_per_atom": 0.13, "mean_states_per_eV_per_atom_in_ranges_from_the_fermi_level": {"−1.5 to 0 eV": 0.23, "−0.3 to 0 eV": 0.17, "0 to 0.3 eV": 0.17, "0 to 1.5 eV": 0.23}, "shares_at_the_fermi_level_percent": {"Cr 3d": 44, "Hf 5d": 30, "B 2p": 22, "the rest": 4}, "states_at_the_fermi_level_per_eV_per_atom_of_its_element": {"Hf 5d": 0.18, "Cr 3d": 0.52, "B 2p": 0.043}}, "structure": {"cell": {"a": 5.343, "c": 3.394}, "sites": [["Hf", "2c", "1/3", "2/3", 0], ["Cr", "1a", 0, 0, 0], ["B", "6k", 0.329, 0, 0.5]], "relaxed_in": "r²SCAN", "starting_structure": "a guess, made by putting other elements into a known structure and scaling its cell"}, "ground_state": {"method": "r²SCAN", "program": "our DFT code", "energy_above_hull_meV_per_atom": 57, "magnetic_order": "ferromagnetic"}, "notes_on_the_results": {"notes": ["Within 1.5 eV of the Fermi level the density of states, per eV and atom and averaged over about 0.1 eV, is highest (0.35) at −0.55 eV. Within 1.5 eV of the Fermi level it is lowest (0.12) at −0.05 eV."]}, "run_times": {"this_property": ["Our DFT code, r²SCAN single point with density of states (9 atoms, 704 k-points, 3,724-point k-mesh for the density of states, spin-polarised): 21 s on 16 vCPUs (AMD EPYC)."]}}